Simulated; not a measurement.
{"formula": "Li2IrSi3", "space_group": "P6_3/mmc", "property": "phonon-limited electrical resistivity", "method": {"name": "Harmonic phonons and their coupling to the electrons by linear response in r²SCAN, without spin–orbit coupling, and then the Boltzmann equation, whose result our own script scales to the converged plasma energy", "program": "dft", "known_error": "In our tests it gave 0.35 to 1.6 times the measured resistivities of 37 compounds, and typically 0.85 times."}, "notes": ["The mesh of phonons stands for a supercell 15 Å wide. The electrons' smearing of 0.4 eV, with which the phonons were calculated, can hide a weak charge-density wave. For the sums over the Fermi surface, the phonons and their coupling were interpolated onto a much denser mesh.", "The resistivity that is given without an axis is the inverse of the conductivity's mean over directions, the mean free path is a mean too, and the plasma energy a root mean square.", "Spin–orbit coupling is left out, which may matter with Ir.", "In our tests on 20 superconductors, λ in r²SCAN was typically 1.5 times the value inferred from experiment."], "caution": "Some of these results are doubtful; see the notes after them.", "values": {"resistivity_300K_microohm_cm": 32, "resistivity_by_axis_300K_microohm_cm": {"a": 42, "c": 22}, "resistivity_rise_300K_percent_per_K": 0.4, "resistivity_77K_microohm_cm": 3.5, "resistivity_of_8nm_wire_along_best_of_three_axes_300K_microohm_cm": null, "current_weighted_mean_free_path_300K_nm": 5.9, "drude_lifetime_300K_fs": 8.5, "electronic_thermal_conductivity_by_wiedemann_franz_300K_W_per_m_K": 23, "plasma_energy_eV": 4.2, "plasma_energy_by_axis_eV": {"a": 4.0, "c": 4.7}, "root_mean_square_fermi_speed_1e6_m_per_s": 0.63, "states_of_both_spins_at_fermi_level_per_eV_per_atom": 0.25, "electron_phonon_coupling_lambda": 0.53, "transport_electron_phonon_coupling": 0.54, "phonon_energy_below_which_half_of_the_transport_coupling_lies_meV": 24, "phonon_energy_below_which_half_of_the_resistivity_at_77K_lies_meV": 19}, "measured": ["Measured: electron–phonon coupling constant 0.52 (polycrystal, by McMillan's formula, McMillan formula from Tc = 3.7 K and calorimetric Debye temperature)."], "structure": {"cell": {"a": 4.983, "c": 7.87}, "sites": [["Li", "4f", "1/3", "2/3", 0.0582], ["Ir", "2a", 0, 0, 0], ["Si", "6h", 0.829, 0.658, 0.25]], "relaxed_in": "r²SCAN", "starting_structure": "a calculated one from the Open Quantum Materials Database"}, "ground_state": {"method": "r²SCAN", "program": "dft", "energy_above_hull_meV_per_atom": 0, "magnetic_order": "none"}, "notes_on_the_results": {"notes": ["In μΩ cm, the resistivity is 1207 times the transport coupling, λ_tr, over the square of the plasma energy in eV, times 0.90 for how fully 300 K excites the phonons, and times 0.98 for the rest: the current favours the states that scatter least, and the bands change within kT of the Fermi level. The rise with temperature and the value at 77 K are by Ziman's formula, which at 77 K lay 10 to 80% above the full Boltzmann equation in our tests.", "A square wire 8 nm wide along c, the best of three directions at right angles, would have 35.4 μΩ cm, if its walls scatter every electron diffusely. That isn't converged, so it isn't among the values.", "The mean free path isn't scaled to the converged plasma energy, and its convergence with the mesh for the Fermi surface wasn't checked. With an eighth of the points on the mesh for the Fermi surface, the resistivity comes out 5% lower, and changes by up to 5% along single directions, and the wire's differs by 30%. That is usually mostly the coarser mesh's own error, and no error bar. The full mesh's density of states is within 3% of the converged one. The phonons' own mesh wasn't refined. At q = (0.5, 0, 0) and q = (0.5, 0, 0.5) in the reciprocal axes of the cell that is given, where a distortion would double the primitive cell, the phonons are merely interpolated, so an instability there could be missed."]}, "run_times": {"this_property": ["r²SCAN single point, 2 runs (12 atoms): 5 s (75 k-points) and 10 s (700 k-points) on 4 vCPUs (Intel Xeon).", "r²SCAN relaxation (12 atoms, 320 k-points, 3 steps): 15 s on 4 vCPUs (Intel Xeon Platinum 8375C).", "r²SCAN DFPT electron–phonon coupling with its ground state, Boltzmann resistivity and Eliashberg equations (12 atoms, 144 k-points, 18-point q-mesh, 3,888-point fine k- and q-mesh): 23 min on 60 vCPUs (AMD EPYC).", "Together these used 23 vCPU-hours."]}}